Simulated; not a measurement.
{"formula": "Mn2B", "space_group": "I4/mcm", "property": "a calculation that gave no result", "of": {"calculation": "the spins' linear response", "settings": {"transition": "Curie", "functional": "r2SCAN"}}, "method": {"name": "the spins' linear response, for the crystal as relaxed in r²SCAN", "program": "dft"}, "notes": ["The remaining notes are on the crystal's structure and ground state.", "r²SCAN can give a metal moments that are too large, or that the real one lacks, and can choose the wrong order."], "caution": "The crystal's structure or ground state is in some doubt; see the notes after the results.", "structure": {"cell": {"a": 5.097, "c": 4.229}, "sites": [["Mn", "8h", 0.1625, 0.6625, 0], ["B", "4a", 0, 0, 0.25]], "relaxed_in": "r²SCAN", "starting_structure": "a measured one from the Crystallography Open Database"}, "ground_state": {"method": "r²SCAN", "program": "dft", "energy_above_hull_meV_per_atom": 40, "magnetic_order": "ferrimagnetic"}, "notes_on_the_results": {"notes": ["The calculation in r²SCAN gave no ordering temperature. The response couldn't be completed, as happens where a moment dies on the finer mesh or the state is unstable, so there are no values.", "The remaining notes are on the crystal's structure and ground state.", "In its magnetic order, a distortion strains the crystal by up to 1.0% and shifts atoms by up to 0.01 Å, which is averaged out in the structure that is given."]}, "run_times": {"this_calculation": ["r²SCAN single point (6 atoms, 256 k-points, spin-polarised, light settings): 14 s on 4 vCPUs (AMD EPYC).", "r²SCAN single point with exchange couplings, stopped by an error (6 atoms, 12×12×12 k-mesh, spin-polarised): 2.7 min on 16 vCPUs (Intel Xeon).", "Together these used 44 vCPU-minutes."]}}